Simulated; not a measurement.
{"formula": "CaMnNiAs2", "space_group": "I-4m2", "property": "electric field gradients and quadrupole couplings", "method": {"name": "r²SCAN", "program": "our DFT code", "known_error": "In our tests on 74 crystals, none a known magnet or with a U, 83 quadrupole couplings lay typically 10% from the measured ones, but small ones can be far off, and in four salts with nearly degenerate d orbitals Fe's Mössbauer splittings were mostly 1.6 to 3 times too large."}, "notes": ["The gradients are for atoms at rest. Vzz is the tensor's principal value of largest size. A coupling is the size of eQVzz/h, for the isotope's tabulated quadrupole moment Q (Stone, IAEA, INDC(NDS)-0833, 2021).", "The gradient at Ni is less sure than the known error says. In our repeats of gradients over 0.3 × 10²¹ V/m² that passed our other checks, our DFT code's and VASP's sizes differed by over a quarter at 17 of 48 sites of Ni and 12 of 44 of Ir, against 4% of all others.", "The gradients are those of the magnetic state, whose order, uneven filling of the orbitals or slight distortion can give a site a gradient or an asymmetry that the structure's symmetry forbids. Where it makes a site's atoms differ, the largest is given. An NQR line leaves out the hyperfine field of that order, which would split it.", "The remaining notes are on the crystal's structure and ground state.", "r²SCAN can give a metal moments that are too large, or that the real one lacks, and can choose the wrong order."], "caution": "Some of these results are doubtful; see the notes after them.", "values": {"sites": {"Ca": {"Vzz_1e21_V_per_m2": -0.15, "asymmetry": 0.0, "isotope": "43Ca", "quadrupole_coupling_size_MHz": 0.152, "highest_NQR_line_MHz": 0.033}, "Mn": {"Vzz_1e21_V_per_m2": 1.91, "asymmetry": 0.0, "isotope": "55Mn", "quadrupole_coupling_size_MHz": 15.2, "highest_NQR_line_MHz": 4.56}, "Ni": {"Vzz_1e21_V_per_m2": 1.23, "asymmetry": 0.0, "isotope": "61Ni", "quadrupole_coupling_size_MHz": 4.83, "highest_NQR_line_MHz": 2.42}, "As": {"Vzz_1e21_V_per_m2": 8.51, "asymmetry": 0.97, "isotope": "75As", "quadrupole_coupling_size_MHz": 64.0, "highest_NQR_line_MHz": 36.7}}}, "structure": {"cell": {"a": 3.98, "c": 11.41}, "sites": [["Ca", "2a", 0, 0, 0], ["Mn", "2c", 0, 0.5, 0.25], ["Ni", "2d", 0, 0.5, 0.75], ["As", "4e", 0, 0, 0.3711]], "relaxed_in": "r²SCAN", "starting_structure": "a calculated one from the Alexandria database"}, "ground_state": {"method": "r²SCAN", "program": "our DFT code", "energy_above_hull_meV_per_atom": 100, "magnetic_order": "ferromagnetic", "kind_of_order_is_decided_in_this_method": false}, "notes_on_the_results": {"notes": ["By Löwdin's projections, As's p orbital along the axis of Vzz holds 1.25 electrons, and the two across it 1.39 each on average. These counts move charge from anions to cations, so they compare only between sites with like neighbours, and to about 0.03 electron. In our tests an imbalance of under 0.2 electron followed the gradient poorly.", "At Ca, Mn and Ni, a coarser mesh of k-points may change the gradient by up to a quarter, or by 0.04 × 10²¹ V/m² where it is small.", "Where the asymmetry is near 1, Vzz's sign and axis say little.", "The remaining notes are on the crystal's structure and ground state.", "The magnetic order is undecided, since the lowest states are too close to rank with confidence."]}, "run_times": {"this_property": ["Our DFT code, r²SCAN single point with electric field gradients (5 atoms, 4,608 k-points, spin-polarised): 70 s on 16 vCPUs (AMD EPYC).", "Our DFT code, r²SCAN single point with electric field gradients (5 atoms, 2,048 k-points, spin-polarised): 2.0 min on 4 vCPUs (AMD EPYC).", "Our DFT code, r²SCAN single point (5 atoms, 1,568 k-points, spin-polarised): 1.9 min on 4 vCPUs (AMD EPYC).", "Together these used 34 vCPU-minutes."]}}